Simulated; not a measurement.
{"title": "The residual resistivity of Al2Ti (space group Cmmm) with vacancies on sites of Ti, 6.2 for each 100 of all its sites, which is 19% of its Ti sites", "composition, at.%": {"Ti": 28.9, "Al": 71.1}, "the perfect crystal": "Al2Ti (space group Cmmm), Cmmm (65)", "series": ["The residual resistivity of Al2Ti (space group Cmmm) with vacancies on sites of Ti", "The residual resistivity of Al2Ti (space group Cmmm) with defects, about 6 for each 100 of all the crystal's sites", "The residual resistivity of aluminides with vacancies on sites of the other element, about 6 for each 100 of all the crystal's sites"], "method": "The Kubo–Greenwood formula, summed by our own script on the levels and velocities of plane-wave PAW DFT in VASP 6.6.1, in r²SCAN, PBEsol and LDA, all on structures that PBEsol relaxed at 400 eV on 2×2×2 k-points. Each method has one self-consistent run on each cell, on 8 other inequivalent k-points, at 400 eV, with a Gaussian smearing of 0.1 eV and the PBE PAW datasets Al and Ti_pv. The runs have no spin, and no moments were tried. A periodic cell conducts perfectly by itself, so each one's conductivity, as a mean over directions, was summed with an added scattering rate η of 0.1 to 0.5 eV (a Lorentzian's half width), and fitted to 1/(ρ + aη) + cη. The result is the cells' mean ρ, and the extrapolation is our own. The atoms are at rest, so it leaves out phonons, as well as grain boundaries, surfaces, spin–orbit coupling and localisation beyond the cell.", "structures found by": "Three supercells of different shapes each had 64 Ti and 128 Al sites. In each, 12 random Ti atoms were taken out. Each cell was shaken and relaxed on the learned potential PET-MAD, and PBEsol then relaxed its atoms and its cell. The disorder is frozen in, and wasn't annealed. We didn't calculate whether the crystal would hold so much, or would hold it in this form, so a real film may instead have other defects, clusters or a second phase.", "our tests": "We compared about 680 of our results with about 3 defects for each 100 sites, in PBEsol, with the dilute limit by another method and program, which they needn't match exactly. In hosts with ample carriers, about 530 defects with no spin gave a median of 0.99 times that limit, with four fifths between 0.78 and 1.22 times, and all between 0.3 and 2.5. Another 70 weak scatterers, whose limit is under 5 µΩ·cm, gave 0.8 to 2.3 times, and 34 that were run with spin 0.2 to 1.9. In semimetals and other hosts with few carriers, 46 gave 0.1 to 3.3 times. That leaves out the cases that we call unresolved and ten whose guests lay in another place, and no larger amount was compared. The functionals share these errors, so their spread is no bound on them.", "lab check": "This method narrowly passed its lab check on crystals. r²SCAN (or PBEsol, for three with moments) was off by a factor of 1.32 on average, where our limit for passing is 1.35, against the measured residual resistivities of 21 crystals with 2 to 26% of vacancies or solutes. It gave 0.6 to 1.3 times the measured value, but 3.5 times for one nitride whose perfect crystal is unstable. It put in the right order all ten pairs that differ only in amount, and whose measured values differ by over 20%. None had interstitials or exchanged atoms, and none was of NiAl, TiN, Ru, Mo, Rh or Ir.", "doubts": ["Some of these results are doubtful; see the notes after them."], "results": {"r²SCAN": {"the residual resistivity, in µΩ·cm": 136, "the same from each cell alone, µΩ·cm": [130, 139, 140], "the same from η of 0.2 to 0.6 eV, µΩ·cm": 139, "the same for the perfect crystal, which should give zero, µΩ·cm": 11.3, "states at the Fermi level, per eV and atom": 0.46, "the perfect crystal's states there": 0.37}, "PBEsol": {"the residual resistivity, in µΩ·cm": 137, "the same from each cell alone, µΩ·cm": [129, 139, 143], "the same from η of 0.2 to 0.6 eV, µΩ·cm": 140, "the same for the perfect crystal, which should give zero, µΩ·cm": 13.6, "states at the Fermi level, per eV and atom": 0.51, "the perfect crystal's states there": 0.42}, "LDA": {"the residual resistivity, in µΩ·cm": 138, "the same from each cell alone, µΩ·cm": [130, 140, 144], "the same from η of 0.2 to 0.6 eV, µΩ·cm": 141, "the same for the perfect crystal, which should give zero, µΩ·cm": 13.7, "states at the Fermi level, per eV and atom": 0.52, "the perfect crystal's states there": 0.42}}, "the methods' range, as % of their mean": 1, "the resistivity over the number of defects for each 100 of all the sites, µΩ·cm": {"r²SCAN": 22, "PBEsol": 22, "LDA": 22}, "each element's rough share of the states at the Fermi level within the atoms' spheres, in r²SCAN, %": {"Ti": 86, "Al": 14}, "the relaxed cells, in PBEsol": {"density, g/cm³": 3.35, "the perfect crystal's density, g/cm³": 3.62, "swelling over the perfect crystal with as many sites, % by volume (unsure by 0.5 points or more)": -1.3, "the largest principal strain of any cell against the perfect crystal, at equal volumes, % (unsure by up to 2 points)": 1.1, "rms move of the atoms from their sites, Å": 0.06, "shortest and typical distance from an atom of the first element to the nearest of the second, Å": {"Ti–Ti": [2.9, 2.94], "Ti–Al": [2.65, 2.71], "Al–Al": [2.64, 2.71]}}, "the first cell": {"vectors, Å": [[-1.961, -5.977, 11.774], [-13.727, 5.987, 0.005], [-3.917, -11.969, -7.856]], "atoms, Å": [["Al", -13.73, -11.97, 3.91], ["Al", -13.71, -6.0, -5.87], ["Al", -11.75, -8.07, -5.88], ["Al", -13.73, -9.88, 5.89], ["Al", -11.74, -6.02, -3.92], ["Al", -13.72, -5.99, -1.98], ["Al", -11.76, -8.08, -1.95], ["Al", -11.75, -3.9, -1.97], ["Al", -11.75, -6.02, -0.01], ["Al", -13.71, -5.98, 1.96], ["Al", -11.74, -8.06, 1.95], ["Al", -11.75, -3.92, 1.97], ["Al", -11.7, -6.09, 3.96], ["Al", -13.71, -5.95, 5.94], ["Al", -11.77, -8.02, 5.9], ["Al", -11.75, -3.95, 5.93], ["Al", -11.75, -5.97, 7.83], ["Al", -11.76, 0.05, -2.0], ["Al", -9.79, -2.04, -2.0], ["Al", -11.77, -3.93, 9.75], ["Al", -9.8, 0.03, -0.01], ["Al", -11.75, 0.09, 2.03], ["Al", -9.8, -2.03, 1.97], ["Al", -9.8, 2.06, 1.99], ["Al", -9.78, 0.18, 3.96], ["Al", -11.76, 0.02, 5.88], ["Al", -9.83, -2.05, 5.93], ["Al", -13.75, -9.91, -1.94], ["Al", -13.74, -11.93, -0.02], ["Al", -15.7, -12.0, 1.92], ["Al", -9.82, -2.05, 9.76], ["Al", -13.74, -9.92, 1.94], ["Al", -9.87, -11.86, -0.02], ["Al", -11.78, -11.89, 1.91], ["Al", -9.82, -14.01, 1.93], ["Al", -9.82, -9.88, 1.96], ["Al", -9.8, -11.92, 3.92], ["Al", -9.79, -6.0, -5.89], ["Al", -7.82, -8.04, -5.88], ["Al", -9.79, -9.89, 5.89], ["Al", -7.78, -6.03, -3.95], ["Al", -9.78, -5.99, -1.98], ["Al", -7.8, -8.04, -2.0], ["Al", -7.83, -3.92, -2.01], ["Al", -7.83, -5.99, -0.03], ["Al", -9.8, -6.04, 1.98], ["Al", -7.85, -8.04, 1.96], ["Al", -7.87, -3.92, 1.96], ["Al", -7.92, -6.1, 3.96], ["Al", -9.79, -6.07, 5.92], ["Al", -7.83, -8.03, 5.9], ["Al", -7.83, -3.94, 5.93], ["Al", -7.84, -6.02, 7.84], ["Al", -9.79, -6.03, 9.75], ["Al", -5.9, -2.06, -1.99], ["Al", -7.81, -3.92, 9.77], ["Al", -5.9, 0.02, -0.01], ["Al", -7.86, 0.09, 2.01], ["Al", -5.92, -2.05, 1.96], ["Al", -9.81, -9.91, -5.88], ["Al", -5.97, 0.11, 3.96], ["Al", -11.8, -11.88, -1.96], ["Al", -5.92, -2.03, 5.92], ["Al", -9.79, -9.91, -1.97], ["Al", -5.86, -12.03, -3.94], ["Al", -7.85, -11.95, -1.98], ["Al", -5.89, -14.04, -1.99], ["Al", -5.85, -9.89, -2.02], ["Al", -5.85, -11.96, -0.05], ["Al", -7.84, -11.93, 1.95], ["Al", -5.88, -14.03, 1.94], ["Al", -5.86, -9.89, 1.95], ["Al", -5.87, -11.99, 3.92], ["Al", -7.81, -12.05, 5.92], ["Al", -5.88, -14.02, 5.87], ["Al", -5.87, -9.92, 5.89], ["Al", -3.9, -6.16, -3.93], ["Al", -5.84, -6.05, -2.03], ["Al", -3.89, -8.02, -1.96], ["Al", -3.91, -3.95, -1.97], ["Al", -3.87, -5.9, -0.02], ["Al", -5.89, -5.97, 1.96], ["Al", -3.9, -8.03, 1.94], ["Al", -3.94, -3.91, 1.96], ["Al", -3.95, -5.97, 3.93], ["Al", -5.9, -5.96, 5.93], ["Al", -3.93, -8.04, 5.89], ["Al", -3.98, -3.91, 5.92], ["Al", -3.99, -5.9, 7.87], ["Al", -5.9, -5.94, 9.8], ["Al", -3.93, -8.05, 9.85], ["Al", -7.86, -15.89, 1.95], ["Al", -1.96, -0.03, 0.04], ["Al", -3.95, -0.01, 1.98], ["Al", -1.96, -2.08, 2.0], ["Al", -5.86, -9.9, -5.87], ["Al", -15.71, -6.06, -3.93], ["Al", -17.64, -6.04, -2.04], ["Al", -15.7, -8.04, -2.0], ["Al", -15.68, -3.9, -2.0], ["Al", -15.69, -5.97, -0.05], ["Al", -17.63, -5.96, 1.94], ["Al", -15.68, -8.04, 1.94], ["Al", -15.67, -3.91, 1.97], ["Al", -15.67, -5.96, 3.95], ["Al", -17.65, -6.05, 5.94], ["Al", -15.69, -8.02, 5.92], ["Al", -15.66, -3.91, 5.94], ["Al", -15.69, -5.97, 7.86], ["Al", -1.97, -5.99, -1.98], ["Al", -13.73, -2.03, -1.97], ["Al", -13.71, 2.06, -1.99], ["Al", -13.75, 0.09, 0.0], ["Al", -1.96, -5.92, 1.94], ["Al", -13.71, -2.04, 1.99], ["Al", -13.76, 2.06, 1.98], ["Al", -13.7, 0.09, 3.93], ["Al", -1.99, -5.98, 5.9], ["Al", -13.71, -2.04, 5.91], ["Al", -13.73, 2.04, 5.87], ["Al", -13.7, -0.08, 7.85], ["Al", -1.97, -5.98, 9.83], ["Al", -13.72, -2.04, 9.8], ["Al", -17.66, -9.92, 1.97], ["Al", -17.64, -11.98, 3.95], ["Al", -17.64, -6.06, -5.83], ["Al", -11.76, 3.91, 2.0], ["Al", -15.69, -3.91, -5.84], ["Ti", -7.83, 1.91, -0.05], ["Ti", -13.74, -7.88, 3.88], ["Ti", -11.79, -1.88, -3.89], ["Ti", -11.75, -1.88, 0.02], ["Ti", -11.79, -10.08, 3.95], ["Ti", -11.76, -1.86, 3.94], ["Ti", -9.81, -4.11, -3.96], ["Ti", -9.79, -4.09, -0.03], ["Ti", -9.78, 4.08, 0.0], ["Ti", -9.8, -4.09, 3.93], ["Ti", -13.67, -7.87, -3.91], ["Ti", -9.76, -4.11, 7.86], ["Ti", -13.76, -7.87, -0.03], ["Ti", -9.79, -7.89, -0.04], ["Ti", -9.79, -16.07, 3.95], ["Ti", -7.83, -10.08, -3.95], ["Ti", -7.79, -10.07, -0.01], ["Ti", -7.86, -1.86, 0.0], ["Ti", -7.78, -10.07, 3.96], ["Ti", -7.85, -1.89, 3.94], ["Ti", -7.82, -10.09, 7.81], ["Ti", -7.87, -1.84, 7.86], ["Ti", -5.9, -4.1, -0.03], ["Ti", -11.76, -13.87, 3.91], ["Ti", -5.94, -4.11, 3.93], ["Ti", -9.8, -7.88, -3.91], ["Ti", -2.02, -4.12, 3.95], ["Ti", -1.97, -4.1, 7.85], ["Ti", -5.87, -7.85, 0.01], ["Ti", -5.86, -16.05, 3.96], ["Ti", -5.84, -7.87, 3.88], ["Ti", -3.91, -10.12, -3.94], ["Ti", -5.84, -7.89, 7.89], ["Ti", -3.91, -10.04, -0.06], ["Ti", -3.97, -1.89, 0.02], ["Ti", -3.93, -10.09, 3.93], ["Ti", -3.98, -1.89, 3.94], ["Ti", -3.94, -10.08, 7.82], ["Ti", -7.85, -13.81, 0.0], ["Ti", -7.88, -13.84, 3.85], ["Ti", -15.75, -10.07, 0.0], ["Ti", -15.64, -1.84, 0.04], ["Ti", -15.72, -10.07, 3.96], ["Ti", -15.71, -1.87, 3.94], ["Ti", -13.69, -4.12, -3.92], ["Ti", -15.76, -1.86, 7.87], ["Ti", -13.72, -4.09, -0.02], ["Ti", -13.72, 4.08, 0.02], ["Ti", -13.7, -4.1, 3.97], ["Ti", -17.64, -7.88, -0.02], ["Ti", -11.75, 1.89, -0.02], ["Ti", -17.6, -7.84, 3.89]]}, "notes_on_the_results": {"doubts": ["The perfect crystal should give zero, but gives 14 µΩ·cm in PBEsol and 14 µΩ·cm in LDA, as the fit can take low transitions between a crystal's own bands for scattering. This value may be too high by about as much."]}, "run_times": ["relaxations with the learned potential PET-MAD, and not DFT, 4 runs (180 to 192 atoms): 16 to 32 s each on 4 vCPUs (AMD EPYC, Intel Xeon).", "PBEsol relaxation, in VASP, 4 runs (180 to 192 atoms): 747 to 2,030 s each on 32 vCPUs (AMD EPYC, Intel Xeon).", "r²SCAN single point with optical matrix elements, in VASP, 6 runs (180 to 192 atoms): 1,891 to 2,766 s each on 32 vCPUs (AMD EPYC, Intel Xeon).", "PBEsol single point with optical matrix elements, in VASP, 6 runs (180 to 192 atoms): 837 to 1,783 s each on 32 vCPUs (AMD EPYC).", "LDA single point with optical matrix elements, in VASP, 6 runs (180 to 192 atoms): 918 to 2,123 s each on 32 vCPUs (AMD EPYC)."]}